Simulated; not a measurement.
{"formula": "BiMgAuTe3", "space_group": "P2_1/m", "property": "plasma frequency and Fermi velocity", "method": {"name": "r²SCAN+rVV10", "program": "The DFT code and BoltzTraP2 26.3.1", "known_error": "In our tests on 28 metals, its plasma frequencies missed the measured ones by 13% in the median and were mostly too high, most of all in the magnets Fe and FeSn, at 1.7 and 2.6 times the measured."}, "notes": ["BoltzTraP2 interpolated the bands from 1208 irreducible k-points. The sums over the Fermi surface are at 300 K, without spin–orbit coupling. The plasma frequency is Drude's, unscreened. All electrons are taken to have one mean free path λ, which isn't calculated. Correlations that make electrons heavier are left out."], "values": {"plasma_frequency_eV": 2.21, "rms_fermi_velocity_1e5_m_per_s": 4.67, "resistivity_times_mean_free_path_1e-16_ohm_m2": 50.5, "lowest_plasma_frequency_eV": 0.99, "highest_plasma_frequency_eV": 2.62, "resistivity_times_mean_free_path_along_best_axis_1e-16_ohm_m2": 33.0, "resistivity_times_mean_free_path_along_worst_axis_1e-16_ohm_m2": 203}, "structure": {"cell": {"a": 8.591, "b": 4.378, "c": 9.516, "beta": 100}, "sites": [["Bi", "2e", 0.1576, 0.25, 0.1848], ["Mg", "2e", 0.6501, 0.25, 0.1609], ["Au", "2e", 0.0984, 0.25, 0.5095], ["Te", "2e", 0.1061, 0.25, 0.8584], ["Te", "2e", 0.5911, 0.25, 0.8547], ["Te", "2e", 0.719, 0.25, 0.4626]], "relaxed_in": "r²SCAN+rVV10", "starting_structure": "a calculated one from the Alexandria database"}, "ground_state": {"method": "r²SCAN+rVV10", "program": "dft", "energy_above_hull_meV_per_atom": 99, "magnetic_order": "none"}, "notes_on_the_results": {"notes": ["The plasma frequency is 2.62 eV along c, 2.60 along b and 0.99 normal to the bc plane, with a root mean square of 2.21. On their own k-mesh, these sums have 0.25 states per eV and atom at the Fermi level.", "The resistivity times λ is 33.0 × 10⁻¹⁶ Ω m² along c, 41.3 along b and 203 normal to the bc plane, with a harmonic mean of 50.5."]}, "run_times": {"this_property": ["r²SCAN+rVV10 single point with band energies, 7 runs (12 atoms, 140 k-points): from 18 s (bands at 64 k-points) to 76 s (bands at 1,208 k-points) on 16 vCPUs (AMD EPYC), summing to 4.0 min.", "BoltzTraP2, band interpolation and Boltzmann transport, 4 runs (12 atoms): from 3 s (5 bands, 64 irreducible k-points) to 7 s (5 bands, 1,208 irreducible k-points) on 4 vCPUs (AMD EPYC), summing to 16 s.", "Together these used 65 vCPU-minutes."]}}